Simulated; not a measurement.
{"formula": "La2NiScO6", "space_group": "P2_1/c", "property": "magnetic ground state among collinear orders", "method": {"name": "r²SCAN+U (U = 2.4 eV on Ni)", "program": "dft", "known_error": "On oxides and halides with a U in our tests, it told rightly whether a magnet has a net moment or is an antiferromagnet in 158 of 184, missed measured ordered moments by 0.3 μB on average, and gave an order to 10 of 11 that really have none. Its competing phases and elements may have used one too. Put on one zero, their energies agreed within 0.13 meV per atom in nine of ten, but about one magnetic run in fifty ended in another state."}, "notes": ["The moments are spins alone, and a site's is that within a sphere whose radius is about 0.4 of its atom's shortest bond.", "A label such as O1 counts that element's sites, in the structure's order.", "In our tests on oxides, the gap in r²SCAN with a U missed measured ones by 0.5 eV on average, and was about as often too wide as too narrow."], "caution": "Some of these results are doubtful; see the notes after them.", "structure": {"cell": {"a": 5.514, "b": 5.485, "c": 9.755, "beta": 123.05}, "sites": [["La", "4e", 0.2382, 0.0279, 0.7465], ["Ni", "2a", 0, 0, 0], ["Sc", "2d", 0.5, 0, 0.5], ["O", "4e", 0.1654, 0.2297, 0.4575], ["O", "4e", 0.2211, 0.7109, 0.4549], ["O", "4e", 0.3354, 0.0136, 0.2533]], "relaxed_in": "r²SCAN+U (U = 2.4 eV on Ni)", "starting_structure": "a calculated one from the Alexandria database"}, "values": {"magnetic_order": "antiferromagnetic", "kind_of_order_is_decided_in_this_method": true, "net_moment_μB_per_formula_unit": 0.0, "site_moments_μB": {"Ni": [0.98, -0.98], "O1": [0.04, -0.04], "O2": [0.04, -0.04], "O3": [0.07, -0.07]}, "list_of_orders": [{"order": "the ground state's order (spins opposed in none of the Ni–Ni pairs at 5.48 Å, none at 5.51 Å and half at 5.60 Å)", "energy_meV_per_magnetic_atom": -2.7}, {"order": "spins opposed in none of the Ni–Ni pairs at 5.48 Å, all at 5.51 Å and all at 5.60 Å", "energy_meV_per_magnetic_atom": -1.0}, {"order": "spins opposed in none of the Ni–Ni pairs at 5.48 Å, none at 5.51 Å and all at 5.60 Å", "energy_meV_per_magnetic_atom": -0.7}, {"order": "spins opposed in all of the Ni–Ni pairs at 5.48 Å, all at 5.51 Å and half at 5.60 Å", "energy_meV_per_magnetic_atom": -0.3}, {"order": "parallel spins", "energy_meV_per_magnetic_atom": 0}]}, "ground_state": {"method": "r²SCAN+U", "program": "dft", "energy_above_hull_meV_per_atom": 39}, "notes_on_the_results": {"notes": ["By their coarse meshes of k-points, the list's energies can be several meV off.", "Spins are parallel out to 5.51 Å, and opposed in half of the Ni–Ni pairs at 5.60 Å and in half at 5.69 Å. The spins form (001) layers 4.1 Å apart, two up and two down.", "This is the lowest state found from nine collinear starts. The list's distances and energies, per Ni, are from rougher runs with fewer k-points, on the structure relaxed from parallel spins. With the full k-points, and relaxed only where that promised a gain, this state lies 2.7 meV per Ni below parallel spins. Relaxing this order promised next to no gain, so its structure is the one to which the parallel start relaxed. The list leaves out further states, from −0.2 up.", "The electrons with a U may settle in several states, and this is the lowest that a search found in this cell. A run that starts from free atoms' orbitals, with high parallel spins, ends instead in another insulating state with moments of 2.1 μB. That lies 64 meV per atom above the lowest state that a search of the orbitals finds, with both on a starting guess that a learned potential had relaxed and DFT hadn't."]}}